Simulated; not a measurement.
{"formula": "Bi2CuRhO6", "space_group": "P2_1/c", "property": "band gap", "method": {"name": "HSE06, without phonons or spin–orbit coupling", "program": "dft", "known_error": "In our tests on nine magnetic oxides of copper, HSE06's gap was always wider than the measured one, by 1.4 eV on average."}, "notes": ["Whether the gap is direct is judged in the zone of the magnetic cell, which is twice as large as the crystal's primitive cell and folds its bands.", "Spin–orbit coupling, which is left out, may narrow or close this gap.", "In our tests on 266 insulators with bismuth, it took 0.45 eV off the gap in the median, and up to 1.7.", "HSE06 with spin–orbit coupling isn't set up here for magnets.", "An atomic sphere holds only a third to three quarters of a 4d or 5d ion's spin.", "The remaining notes are on the crystal's structure and ground state.", "r²SCAN binds monovalent Cu in oxides too weakly against divalent Cu and the metal, by about 0.1 eV for each Cu atom in our test against measurement. So it makes Cu₂O unstable against CuO and Cu, though the real one is stable.", "Without a U, r²SCAN can turn an insulating oxide or halide with moments into a metal.", "r²SCAN can give a metal moments that are too large, or that the real one lacks, and can choose the wrong order."], "caution": "Some of these results are doubtful; see the notes after them.", "values": {"band_gap_eV": 0.81, "gap_type": "indirect", "least_direct_gap_eV": 0.89, "band_gap_with_spin_orbit_eV": null, "sizes_of_the_largest_moments_within_atomic_spheres_μB": {"Cu": 0.72, "Rh": 0.49}}, "structure": {"cell": {"a": 5.378, "b": 5.468, "c": 10.022, "beta": 122.32}, "sites": [["Bi", "4e", 0.2132, 0.0538, 0.7217], ["Cu", "2a", 0, 0, 0], ["Rh", "2d", 0.5, 0, 0.5], ["O", "4e", 0.1574, 0.1905, 0.4801], ["O", "4e", 0.2215, 0.7141, 0.4306], ["O", "4e", 0.3748, 0.0495, 0.2752]], "relaxed_in": "r²SCAN", "starting_structure": "a calculated one from the Alexandria database"}, "ground_state": {"method": "r²SCAN", "program": "dft", "energy_above_hull_meV_per_atom": 85, "band_gap_eV": 0.0, "band_gap_with_spin_orbit_eV": 0.0, "magnetic_order": "antiferromagnetic"}, "notes_on_the_results": {"notes": ["HSE06 can hold up moments and open a false gap in a compound of a 4d or 5d metal that is really a metal, as many ruthenates and molybdates are.", "The structure was relaxed as a metal's, since r²SCAN leaves it no gap.", "The remaining notes are on the crystal's structure and ground state.", "The crystal's relaxation moved far from the starting structure."]}, "run_times": {"this_property": ["HSE06 single point with band energies, 4 runs (40 atoms, 36 k-points, spin-polarised): from 7.7 min (bands at 17 k-points) to 11 min (bands at 14 k-points) on 32 vCPUs (Intel Xeon), summing to 37 min.", "PBEsol+U single point, 2 runs (40 atoms, 8 k-points, spin-polarised): 21 to 59 s each on 4 vCPUs (Intel Xeon).", "PBEsol+U search for the lowest filling of the orbitals (40 atoms, 8 k-points, spin-polarised, light settings): 9.0 min on 4 vCPUs (Intel Xeon).", "Together these used 20 vCPU-hours."]}}